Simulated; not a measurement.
{"formula": "DyAlGe", "space_group": "Cmcm", "property": "Seebeck coefficient against doping and temperature", "of": {"carriers": "holes"}, "method": {"name": "Boltzmann equation at a constant relaxation time, on HSE06's bands without spin–orbit coupling, as our own script fitted them to its levels and r²SCAN's", "program": "Our DFT code and BoltzTraP2 26.3.1", "known_error": "In our tests on five undoped semimetals at 300 K, it had the wrong sign in two, and missed the measured coefficients by 8 to 79 μV/K, while it gave another, Fe₂VAl, a false gap of about 1 eV. In later tests with our DFT code on ScAs and WSi₂, whose bands overlap by over 1 eV, it had the right signs, and missed their small coefficients by up to 7 μV/K. Our only test on a doped crystal whose bands overlap by over 0.1 eV in r²SCAN was Cu₃SbSe₄, which is really a semiconductor, and there it missed measured coefficients by up to 370 μV/K. Those tests were with spin–orbit coupling."}, "notes": ["Each mass is that of one parabolic band with as many holes and the same conductivity or Seebeck coefficient. Those are of the holes alone, and count the undoped crystal's own among them.", "The values without an axis are for grains of all orientations side by side.", "While one sign of carrier conducts, the coefficient depends on how the relaxation time changes with energy, and not on its length. The second set of values has scattering in proportion to the density of states, which in doped crystals missed measurements by more, nearly always falling short, and sometimes had the wrong sign. Among undoped semimetals it had the measured sign in CoSi, NbP, NbAs, TaAs and ScAs, but on r²SCAN's bands not in Fe₂VAl.", "Doping only moves the Fermi level in the static crystal's bands, which is crude at 10²¹ per cm³. Phonon drag and polarons are left out, and whether the crystal can be so doped or so heated isn't calculated.", "The remaining notes are on the crystal's structure and ground state.", "Dy is calculated as trivalent, with its 4f electrons held in the core, so their moment and levels are left out. Its PAW file is pslibrary's, regenerated with an added f projector that was set by agreement with VASP."], "caution": "Some of these results are doubtful; see the notes after them.", "values": {"seebeck_coefficient_microvolt_per_K": null}, "structure": {"cell": {"a": 4.031, "b": 10.427, "c": 5.734}, "sites": [["Dy", "4c", 0, 0.3106, 0.25], ["Al", "4a", 0, 0, 0], ["Ge", "4c", 0, 0.6061, 0.25]], "relaxed_in": "r²SCAN", "starting_structure": "a calculated one from the Materials Project"}, "ground_state": {"method": "r²SCAN", "program": "our DFT code", "energy_above_hull_meV_per_atom": 0, "magnetic_order_without_4f_moments": "none"}, "notes_on_the_results": {"notes": ["The interpolation misses further points by about 17 meV, which is more than our check allows. So the figures are only a guide, and aren't counted as this crystal's values.", "The bands are r²SCAN's, corrected by a fit to HSE06's own levels at 66 k-points. Near the edges the fit misses a point that is left out of it by about 7 meV, on average.", "The bands have an overlap of 2.11 eV, against an overlap of 1.83 eV in r²SCAN. A narrow gap or an overlap can change much with the method, and these results with it. The 4f electrons of Dy are held in the core. That leaves out their moments, which would scatter the carriers, and their levels, which may lie in the gap and trap them.", "Within 0.3 eV of their top, the valence bands have maxima at a point near k = (0, 0.81, 0.15) (4 valleys). Here k is in the reciprocal axes of the conventional cell. Valleys with a barrier of under 15 meV between them count as one.", "These bands leave out spin–orbit coupling, which our DFT code can't give with the PAW files that we made to hold 4f in the core. It would change the coefficient wherever it splits or moves a band's edge. In VASP's r²SCAN, the bands have an overlap of 1.81 eV with it, and an overlap of 1.74 eV without.", "BoltzTraP2 interpolated the bands from 851 k-points that symmetry leaves distinct, and misses further points in and around the overlap by about 17 meV.", "If the real crystal has a gap, even HSE06 may leave it too narrow or closed, since the structure was relaxed without one, which can move the bonds that set it.", "The undoped crystal's own electrons and holes change the coefficient by 10 μV/K or more up to 10²⁰ per cm³ at 300 K, up to 10²¹ at 600 K and up to 10²¹ at 900 K, and the second set's often at heavier doping and lower temperature too. Those values hang on the overlap, and on giving electrons and holes the same relaxation time.", "The undoped values hang on the overlap, and the coefficient above all on the assumption that electrons and holes have the same relaxation time. At 300, 600 and 900 K the two sets disagree even in its sign, so the bands alone don't settle it.", "The highest power factor is sought among the dopings of 10¹⁷ to 10²¹ per cm³ that give the coefficient the carriers' own sign, and leave the Fermi level within 0.5 eV of the overlap. At 300, 600 and 900 K its coefficient is under 100 μV/K in size, so the carriers' own conduction of heat would leave a poor thermoelectric.", "The remaining notes are on the crystal's structure and ground state.", "Learned potentials relaxed some other structures of this formula and put them higher, and DFT didn't calculate them, so one may still be lower."]}, "run_times": {"this_property": ["Our DFT code, r²SCAN single point with band energies, 5 runs (6 atoms, 400 k-points): from 13 s (bands at 18 k-points) to 16 s (bands at 70 k-points) on 4 vCPUs (Intel Xeon), summing to 72 s.", "Our DFT code, r²SCAN single point with band energies, 3 runs (6 atoms, 400 k-points): from 6 s (bands at 261 k-points) to 8 s (bands at 284 k-points) on 16 vCPUs, summing to 21 s.", "Gaussian-process model of a hybrid's correction to the bands, 3 runs: 2 s each on 4 vCPUs (AMD EPYC), summing to 6 s.", "Our DFT code, HSE06 single point with band energies, 2 runs (6 atoms, 60 k-points, light settings): 2.0 min (bands at 20 k-points) and 2.1 min (bands at 28 k-points) on 16 vCPUs (AMD EPYC).", "BoltzTraP2, band interpolation and Boltzmann transport (6 atoms, 11 bands, 851 irreducible k-points): 50 s on 4 vCPUs (AMD EPYC).", "BoltzTraP2, band interpolation and search for valleys (6 atoms, 11 bands, 851 irreducible k-points): 39 s on 4 vCPUs (AMD EPYC).", "Together these used 82 vCPU-minutes."]}}